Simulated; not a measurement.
{"formula": "CsTl2FeCl5", "space_group": "I4/mcm", "property": "refractive index and optical absorption", "method": {"name": "r²SCAN+U+rVV10 by independent particles, moved to HSE06's gap, without excitons, local fields, phonons or spin–orbit coupling", "program": "dft", "known_error": "We have no test on magnets, and in our tests on 54 other crystals with direct gaps over 1.2 eV, it missed the refractive index measured below the gap by 3% on average."}, "notes": ["In a magnet one shift for all transitions is crude, and those within an ion's own shell, which colour many such crystals, are missing. If p, d or f levels of Tl form a band edge, spin–orbit coupling mixes them, which can brighten a weak or forbidden transition, though not one that parity forbids.", "The onsets share the error of HSE06's gap. In our tests on 44 magnetic insulators of 3d metals, HSE06 missed the measured gap, mostly an edge of absorption, by 0.7 eV on average, and was usually too wide.", "Coordinates of k are in the reciprocal axes of the conventional cell.", "The remaining notes are on the crystal's structure and ground state.", "In our tests on five chlorides and bromides, the gap in r²SCAN with a U was up to 1.5 eV too narrow.", "r²SCAN+U+rVV10 can choose the wrong magnetic order, or give one to a crystal that really has none."], "structure": {"cell": {"a": 8.475, "c": 14.641}, "sites": [["Cs", "4a", 0, 0, 0.25], ["Tl", "8h", 0.161, 0.661, 0], ["Fe", "4b", 0, 0.5, 0.25], ["Cl", "4c", 0, 0, 0], ["Cl", "16l", 0.1489, 0.6489, 0.3505]], "relaxed_in": "r²SCAN+U+rVV10 (U = 2.5 eV on Fe)", "starting_structure": "a calculated one from the Alexandria database"}, "values": {"refractive_index_at_long_wavelengths": 1.91, "electronic_permittivity": 3.65, "refractive_index_at_589_nm": 1.96, "refractive_index_at_589_nm_by_polarisation": {"across c": 1.97, "along c": 1.94}, "birefringence_at_long_wavelengths": 0.031, "birefringence_at_589_nm": 0.038, "abbe_number": 25, "onset_of_direct_absorption_at_1_per_μm_eV": 3.9, "onset_above_band_gap_eV": 0.39, "onset_of_direct_absorption_at_10_per_μm_eV": 5.23, "direct_absorption_at_589_nm_per_μm": 0, "efficiency_of_an_ideal_solar_cell_0.5_μm_thick_by_direct_absorption_percent": 0.2}, "ground_state": {"method": "r²SCAN+U+rVV10", "program": "dft", "energy_above_hull_meV_per_atom": 24, "magnetic_order": "antiferromagnetic"}, "notes_on_the_results": {"notes": ["Every transition is moved up by 0.63 eV, which makes the least direct gap 3.56 eV, as in HSE06. The band gap in HSE06 is 3.50 eV, and without phonons nothing is absorbed between the two.", "The transition across r²SCAN+U+rVV10's least direct gap, at a point near k = (0.13, 0, 0.93), is forbidden or nearly so: its Kane energy 2|p|²/m is under 0.01 eV. The first transition at that point whose mean Kane energy is 1 eV or more lies 1.63 eV higher.", "Direct absorption that is under 1 per μm, but can still matter in a thick piece, begins at the least direct gap of 3.56 eV.", "The polarisations' onsets lie close together: their spread, from where one reaches 1 per μm to where all do, is 0.04 eV.", "Up to 11 eV, the mean ε₂, smoothed by 0.1 eV, has peaks of 0.25 at 4.0 eV, 5.4 at 5.7 eV and 5.1 at 7.0 eV."]}, "run_times": {"this_property": ["HSE06 single point with band energies (18 atoms, 16 k-points, bands at 4 k-points, spin-polarised): 83 s on 16 vCPUs (Intel Xeon).", "r²SCAN+U+rVV10 single point with independent-particle optics (18 atoms, 75 k-points, 189 bands, k·p interpolation between the k-points, spin-polarised): 62 s on 16 vCPUs (Intel Xeon).", "r²SCAN+U+rVV10 single point with independent-particle optics (18 atoms, 75 k-points, 1 k-point for the optics, 49 empty bands, spin-polarised): 89 s on 16 vCPUs (Intel Xeon).", "Together these used 62 vCPU-minutes."]}}